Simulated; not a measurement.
{"formula": "Fe(SeO3)F", "space_group": "P2_1/c", "property": "infrared spectrum", "method": {"name": "r²SCAN+U (U = 2.5 eV on Fe), from the harmonic vibrations at Γ and the Born charges, with those charges from Berry phases, and with the electronic permittivity in HSE06", "program": "dft", "known_error": "In our tests of r²SCAN on 200 measured infrared and Raman lines of 41 crystals, half of the frequencies were within 1.6% and nine in ten within 7%, soft ones worst, but no intensity was compared with a measurement; none of those tests was on a magnet."}, "notes": ["In our tests HSE06's electronic permittivity was 5% below the measured one in MnO, and 7 to 25% below PBEsol+U's in four oxides.", "By symmetry, the optical modes are 18Ag + 18Bg, seen in Raman spectra alone; and 17Au + 16Bu, seen in infrared spectra alone.", "Only a few kinds of bond are examined in naming a mode's motion, so it may also stretch others.", "The lines are at their harmonic, transverse frequencies. Stability away from Γ wasn't calculated. Intensities are areas, averaged over directions and for a mole of the formula as it's written. A relative one has the largest as 100, and is null where symmetry forbids the line. Brackets give the direction of the field that is absorbed. Only the main shares of the kinetic energy are given.", "The remaining notes are on the crystal's structure and ground state.", "In our tests on oxides, the gap in r²SCAN with a U missed measured ones by 0.5 eV on average, and was about as often too wide as too narrow.", "r²SCAN+U can choose the wrong magnetic order, or give one to a crystal that really has none."], "structure": {"cell": {"a": 5.009, "b": 5.191, "c": 12.386, "beta": 105.5}, "sites": [["Fe", "4e", 0.1179, 0.2456, 0.0727], ["Se", "4e", 0.3184, 0.1437, 0.335], ["O", "4e", 0.0897, 0.0774, 0.21], ["O", "4e", 0.1127, 0.0612, 0.4243], ["O", "4e", 0.4823, 0.1255, 0.6522], ["F", "4e", 0.2371, 0.5644, 0.5075]], "relaxed_in": "r²SCAN+U (U = 2.5 eV on Fe)", "starting_structure": "a measured one from the Crystallography Open Database"}, "values": {"infrared_active_lines": 33, "strongest_line_cm-1": 580, "its_intensity_km_per_mol": 1104, "total_intensity_km_per_mol": 4735, "highest_polar_longitudinal_frequency_cm-1": 862, "lines": [{"frequency_cm-1": 63, "symmetry": "Bu (⊥ b)", "relative_intensity": 0, "raman_active": false, "kinetic_energy": "Se 38%, Fe 30%, O 21%"}, {"frequency_cm-1": 71, "symmetry": "Au (∥ b)", "relative_intensity": 0, "raman_active": false, "kinetic_energy": "Fe 34%, O 27%, Se 26%"}, {"frequency_cm-1": 90, "symmetry": "Ag", "relative_intensity": null, "raman_active": true, "kinetic_energy": "Se 58%, O 37%", "motion": "shifts SeO₃ groups"}, {"frequency_cm-1": 95, "symmetry": "Bg", "relative_intensity": null, "raman_active": true, "kinetic_energy": "Se 47%, O 27%, Fe 22%", "motion": "shifts SeO₃ groups"}, {"frequency_cm-1": 110, "symmetry": "Bg", "relative_intensity": null, "raman_active": true, "kinetic_energy": "Se 53%, O 43%", "motion": "shifts SeO₃ groups"}, {"frequency_cm-1": 114, "symmetry": "Ag", "relative_intensity": null, "raman_active": true, "kinetic_energy": "O 49%, Se 25%, Fe 24%"}, {"frequency_cm-1": 124, "symmetry": "Au (∥ b)", "relative_intensity": 0, "raman_active": false, "kinetic_energy": "Se 33%, O 33%, Fe 19%"}, {"frequency_cm-1": 128, "symmetry": "Ag", "relative_intensity": null, "raman_active": true, "kinetic_energy": "Se 56%, O 24%, Fe 16%", "motion": "shifts SeO₃ groups"}, {"frequency_cm-1": 141, "symmetry": "Bu (⊥ b)", "relative_intensity": 2, "raman_active": false, "kinetic_energy": "O 48%, Fe 18%, Se 18%"}, {"frequency_cm-1": 144, "symmetry": "Bg", "relative_intensity": null, "raman_active": true, "kinetic_energy": "O 62%, Se 30%"}, {"frequency_cm-1": 146, "symmetry": "Au (∥ b)", "relative_intensity": 2, "raman_active": false, "kinetic_energy": "Se 60%, O 38%", "motion": "shifts SeO₃ groups"}, {"frequency_cm-1": 153, "symmetry": "Ag", "relative_intensity": null, "raman_active": true, "kinetic_energy": "O 49%, Fe 25%, Se 17%"}, {"frequency_cm-1": 162, "symmetry": "Bg", "relative_intensity": null, "raman_active": true, "kinetic_energy": "Se 32%, F 27%, O 26%"}, {"frequency_cm-1": 167, "symmetry": "Au (∥ b)", "relative_intensity": 0, "raman_active": false, "kinetic_energy": "O 41%, F 30%, Fe 27%"}, {"frequency_cm-1": 176, "symmetry": "Ag", "relative_intensity": null, "raman_active": true, "kinetic_energy": "F 69%, O 20%"}, {"frequency_cm-1": 181, "symmetry": "Ag", "relative_intensity": null, "raman_active": true, "kinetic_energy": "O 36%, Fe 30%, Se 28%"}, {"frequency_cm-1": 183, "symmetry": "Bg", "relative_intensity": null, "raman_active": true, "kinetic_energy": "F 62%, Fe 26%"}, {"frequency_cm-1": 190, "symmetry": "Bu (⊥ b)", "relative_intensity": 0, "raman_active": false, "kinetic_energy": "F 36%, O 23%, Se 22%"}, {"frequency_cm-1": 214, "symmetry": "Au (∥ b)", "relative_intensity": 2, "raman_active": false, "kinetic_energy": "Se 33%, F 32%, Fe 18%"}, {"frequency_cm-1": 217, "symmetry": "Bu (⊥ b)", "relative_intensity": 2, "raman_active": false, "kinetic_energy": "O 61%"}, {"frequency_cm-1": 222, "symmetry": "Bu (⊥ b)", "relative_intensity": 8, "raman_active": false, "kinetic_energy": "F 34%, Fe 28%, O 20%"}, {"frequency_cm-1": 223, "symmetry": "Ag", "relative_intensity": null, "raman_active": true, "kinetic_energy": "O 43%, Fe 30%, F 16%"}, {"frequency_cm-1": 224, "symmetry": "Bg", "relative_intensity": null, "raman_active": true, "kinetic_energy": "Fe 52%, Se 21%, O 21%"}, {"frequency_cm-1": 226, "symmetry": "Au (∥ b)", "relative_intensity": 3, "raman_active": false, "kinetic_energy": "O 61%, F 23%"}, {"frequency_cm-1": 237, "symmetry": "Bu (⊥ b)", "relative_intensity": 4, "raman_active": false, "kinetic_energy": "O 47%, F 27%, Fe 17%"}, {"frequency_cm-1": 242, "symmetry": "Bg", "relative_intensity": null, "raman_active": true, "kinetic_energy": "O 39%, Se 36%, Fe 20%"}, {"frequency_cm-1": 247, "symmetry": "Au (∥ b)", "relative_intensity": 13, "raman_active": false, "kinetic_energy": "Fe 50%, O 34%"}, {"frequency_cm-1": 257, "symmetry": "Bg", "relative_intensity": null, "raman_active": true, "kinetic_energy": "O 60%, Fe 36%"}, {"frequency_cm-1": 267, "symmetry": "Au (∥ b)", "relative_intensity": 0, "raman_active": false, "kinetic_energy": "O 34%, F 25%, Se 24%"}, {"frequency_cm-1": 285, "symmetry": "Ag", "relative_intensity": null, "raman_active": true, "kinetic_energy": "Fe 54%, O 24%, Se 17%"}, {"frequency_cm-1": 291, "symmetry": "Bg", "relative_intensity": null, "raman_active": true, "kinetic_energy": "Fe 51%, F 24%, O 23%"}, {"frequency_cm-1": 293, "symmetry": "Bu (⊥ b)", "relative_intensity": 33, "raman_active": false, "kinetic_energy": "O 82%", "motion": "bends SeO₃ groups"}, {"frequency_cm-1": 295, "symmetry": "Ag", "relative_intensity": null, "raman_active": true, "kinetic_energy": "Fe 46%, O 26%, F 24%"}, {"frequency_cm-1": 295, "symmetry": "Au (∥ b)", "relative_intensity": 2, "raman_active": false, "kinetic_energy": "O 56%, F 35%"}, {"frequency_cm-1": 302, "symmetry": "Bu (⊥ b)", "relative_intensity": 22, "raman_active": false, "kinetic_energy": "Fe 36%, O 35%, Se 19%"}, {"frequency_cm-1": 336, "symmetry": "Bu (⊥ b)", "relative_intensity": 25, "raman_active": false, "kinetic_energy": "F 55%, Fe 30%", "motion": "stretches Fe–F"}, {"frequency_cm-1": 341, "symmetry": "Bg", "relative_intensity": null, "raman_active": true, "kinetic_energy": "F 72%", "motion": "stretches Fe–F"}, {"frequency_cm-1": 342, "symmetry": "Ag", "relative_intensity": null, "raman_active": true, "kinetic_energy": "O 61%, F 34%"}, {"frequency_cm-1": 345, "symmetry": "Ag", "relative_intensity": null, "raman_active": true, "kinetic_energy": "F 38%, O 27%, Fe 22%"}, {"frequency_cm-1": 356, "symmetry": "Bg", "relative_intensity": null, "raman_active": true, "kinetic_energy": "O 75%", "motion": "bends SeO₃ groups"}, {"frequency_cm-1": 361, "symmetry": "Au (∥ b)", "relative_intensity": 1, "raman_active": false, "kinetic_energy": "O 42%, F 29%, Fe 24%"}, {"frequency_cm-1": 398, "symmetry": "Bg", "relative_intensity": null, "raman_active": true, "kinetic_energy": "O 81%", "motion": "stretches Fe–O"}, {"frequency_cm-1": 399, "symmetry": "Bu (⊥ b)", "relative_intensity": 5, "raman_active": false, "kinetic_energy": "F 56%, Fe 29%", "motion": "stretches Fe–F"}, {"frequency_cm-1": 403, "symmetry": "Au (∥ b)", "relative_intensity": 17, "raman_active": false, "kinetic_energy": "F 43%, Fe 33%, O 20%", "motion": "stretches Fe–F"}, {"frequency_cm-1": 407, "symmetry": "Ag", "relative_intensity": null, "raman_active": true, "kinetic_energy": "O 75%", "motion": "bends SeO₃ groups"}, {"frequency_cm-1": 424, "symmetry": "Au (∥ b)", "relative_intensity": 1, "raman_active": false, "kinetic_energy": "O 73%", "motion": "bends SeO₃ groups"}, {"frequency_cm-1": 425, "symmetry": "Bu (⊥ b)", "relative_intensity": 9, "raman_active": false, "kinetic_energy": "O 73%, Se 18%", "motion": "bends SeO₃ groups"}, {"frequency_cm-1": 432, "symmetry": "Ag", "relative_intensity": null, "raman_active": true, "kinetic_energy": "O 78%", "motion": "stretches Fe–O"}, {"frequency_cm-1": 443, "symmetry": "Bg", "relative_intensity": null, "raman_active": true, "kinetic_energy": "O 65%, Fe 19%"}, {"frequency_cm-1": 446, "symmetry": "Bu (⊥ b)", "relative_intensity": 26, "raman_active": false, "kinetic_energy": "O 76%", "motion": "stretches Fe–O"}, {"frequency_cm-1": 466, "symmetry": "Au (∥ b)", "relative_intensity": 11, "raman_active": false, "kinetic_energy": "O 72%, F 19%"}, {"frequency_cm-1": 477, "symmetry": "Ag", "relative_intensity": null, "raman_active": true, "kinetic_energy": "F 75%, Fe 16%", "motion": "stretches Fe–F"}, {"frequency_cm-1": 479, "symmetry": "Bg", "relative_intensity": null, "raman_active": true, "kinetic_energy": "F 77%", "motion": "stretches Fe–F"}, {"frequency_cm-1": 518, "symmetry": "Ag", "relative_intensity": null, "raman_active": true, "kinetic_energy": "O 81%", "motion": "bends SeO₃ groups"}, {"frequency_cm-1": 539, "symmetry": "Bu (⊥ b)", "relative_intensity": 22, "raman_active": false, "kinetic_energy": "O 84%", "motion": "bends SeO₃ groups"}, {"frequency_cm-1": 542, "symmetry": "Bg", "relative_intensity": null, "raman_active": true, "kinetic_energy": "O 81%", "motion": "bends SeO₃ groups"}, {"frequency_cm-1": 548, "symmetry": "Au (∥ b)", "relative_intensity": 16, "raman_active": false, "kinetic_energy": "O 75%", "motion": "bends SeO₃ groups"}, {"frequency_cm-1": 580, "symmetry": "Bu (⊥ b)", "relative_intensity": 100, "raman_active": false, "kinetic_energy": "O 83%, Se 15%", "motion": "stretches Se–O antisymmetrically"}, {"frequency_cm-1": 641, "symmetry": "Au (∥ b)", "relative_intensity": 0, "raman_active": false, "kinetic_energy": "O 77%", "motion": "stretches Se–O antisymmetrically"}, {"frequency_cm-1": 657, "symmetry": "Bg", "relative_intensity": null, "raman_active": true, "kinetic_energy": "O 89%", "motion": "stretches Se–O antisymmetrically"}, {"frequency_cm-1": 663, "symmetry": "Ag", "relative_intensity": null, "raman_active": true, "kinetic_energy": "O 87%", "motion": "stretches Se–O antisymmetrically"}, {"frequency_cm-1": 703, "symmetry": "Ag", "relative_intensity": null, "raman_active": true, "kinetic_energy": "O 83%, Se 16%", "motion": "stretches Se–O antisymmetrically"}, {"frequency_cm-1": 703, "symmetry": "Au (∥ b)", "relative_intensity": 17, "raman_active": false, "kinetic_energy": "O 83%, Se 16%", "motion": "stretches Se–O antisymmetrically"}, {"frequency_cm-1": 753, "symmetry": "Bu (⊥ b)", "relative_intensity": 66, "raman_active": false, "kinetic_energy": "O 84%", "motion": "stretches Se–O antisymmetrically"}, {"frequency_cm-1": 825, "symmetry": "Bg", "relative_intensity": null, "raman_active": true, "kinetic_energy": "O 88%", "motion": "stretches Se–O"}, {"frequency_cm-1": 834, "symmetry": "Bu (⊥ b)", "relative_intensity": 7, "raman_active": false, "kinetic_energy": "O 92%", "motion": "stretches Se–O symmetrically"}, {"frequency_cm-1": 835, "symmetry": "Au (∥ b)", "relative_intensity": 10, "raman_active": false, "kinetic_energy": "O 92%", "motion": "stretches Se–O symmetrically"}, {"frequency_cm-1": 839, "symmetry": "Ag", "relative_intensity": null, "raman_active": true, "kinetic_energy": "O 93%", "motion": "stretches Se–O symmetrically"}, {"frequency_cm-1": 846, "symmetry": "Bg", "relative_intensity": null, "raman_active": true, "kinetic_energy": "O 89%", "motion": "stretches Se–O"}]}, "ground_state": {"method": "r²SCAN+U", "program": "dft", "energy_above_hull_meV_per_atom": 0, "magnetic_order": "antiferromagnetic"}, "notes_on_the_results": {"notes": ["The Born charges, as means over directions and each element's atoms, are 3.99 for Fe, 3.34 for Se, −1.97 for O and −1.41 for F. A line's dipole needn't follow from the mean Born charges, since their principal values run from 1.69 to 4.23 for Se, from −3.87 to −0.71 for O and from −2.10 to −0.91 for F."]}, "run_times": {"this_property": ["r²SCAN+U finite-difference Γ-point phonons with their ground state (48 atoms, 30 k-points, spin-polarised): 1.8 h on 16 vCPUs (AMD EPYC).", "r²SCAN+U single point with Berry-phase polarisation, 37 runs (48 atoms, 54 k-points, spin-polarised): 7.8 to 18 min each on 16 vCPUs (AMD EPYC), summing to 8.3 h.", "HSE06 single point (48 atoms, 8 k-points, spin-polarised): 78 s on 16 vCPUs (AMD EPYC).", "HSE06 DFPT permittivity and Born charges with their ground state (48 atoms, 8 k-points, spin-polarised): 41 min on 32 vCPUs (AMD EPYC).", "Together these used 185 vCPU-hours."]}}